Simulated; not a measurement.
{"formula": "NbMoAl6", "space_group": "P4/mmm", "property": "electric field gradients and quadrupole couplings", "method": {"name": "r²SCAN", "program": "dft", "known_error": "In our tests on 74 crystals, none a known magnet or with a U, 83 quadrupole couplings lay typically 10% from the measured ones, but small ones can be far off, and in four salts with nearly degenerate d orbitals Fe's Mössbauer splittings were mostly 1.6 to 3 times too large."}, "notes": ["The gradients are for atoms at rest. Vzz is the tensor's principal value of largest size. A coupling is the size of eQVzz/h, for the isotope's tabulated quadrupole moment Q (Stone, IAEA, INDC(NDS)-0833, 2021). A site's number counts its element's sites in the structure's order.", "The remaining notes are on the crystal's structure and ground state.", "r²SCAN can give a metal moments that are too large, or that the real one lacks, and can choose the wrong order."], "caution": "Some of these results are doubtful; see the notes after them.", "values": {"sites": {"Nb": {"Vzz_1e21_V_per_m2": -7.91, "asymmetry": 0.39, "isotope": "93Nb", "quadrupole_coupling_size_MHz": 61.2, "highest_NQR_line_MHz": 10.1}, "Mo": {"Vzz_1e21_V_per_m2": 8.12, "asymmetry": 0.82, "isotope": "95Mo", "quadrupole_coupling_size_MHz": 4.32, "highest_NQR_line_MHz": 1.18}, "Al1": {"Vzz_1e21_V_per_m2": 4.08, "asymmetry": 0.14, "Vzz_axis": "along c", "isotope": "27Al", "quadrupole_coupling_size_MHz": 14.4, "highest_NQR_line_MHz": 4.32}, "Al2": {"Vzz_1e21_V_per_m2": 4.02, "asymmetry": 0.03, "Vzz_axis": "along c", "isotope": "27Al", "quadrupole_coupling_size_MHz": 14.2, "highest_NQR_line_MHz": 4.27}, "Al3": {"Vzz_1e21_V_per_m2": -1.12, "asymmetry": 0.1, "Vzz_axis": "along c", "isotope": "27Al", "quadrupole_coupling_size_MHz": 3.97, "highest_NQR_line_MHz": 1.19}}}, "structure": {"cell": {"a": 3.823, "c": 8.415}, "sites": [["Nb", "1a", 0, 0, 0], ["Mo", "1d", 0.5, 0.5, 0.5], ["Al", "1b", 0, 0, 0.5], ["Al", "1c", 0.5, 0.5, 0], ["Al", "4i", 0, 0.5, 0.2546]], "relaxed_in": "r²SCAN", "starting_structure": "a calculated one from the Materials Project"}, "ground_state": {"method": "r²SCAN", "program": "dft", "energy_above_hull_meV_per_atom": 20, "magnetic_order": "antiferromagnetic"}, "notes_on_the_results": {"notes": ["By Löwdin's projections, Al1's p orbital along the axis of Vzz holds 0.53 electrons, and the two across it 0.74 each on average; Al2's p orbital along the axis of Vzz holds 0.53 electrons, and the two across it 0.73 each on average; Al3's p orbital along the axis of Vzz holds 0.80 electrons, and the two across it 0.71 each on average. These counts move charge from anions to cations, so they compare only between sites with like neighbours, and to about 0.03 electron. In our tests such counts followed large changes of a gradient, but not always those of about 10%.", "At Nb and Mo, a coarser mesh of k-points may change the gradient by up to a quarter, or by 0.04 × 10²¹ V/m² where it is small.", "The gradients are those of the magnetic state, whose order, uneven filling of the orbitals or slight distortion can give a site a gradient or an asymmetry that the structure's symmetry forbids. Where it makes a site's atoms differ, the largest is given. Vzz runs from −1.12 to −1.09 at Al3. An NQR line leaves out the hyperfine field of that order, which would split it.", "Where the asymmetry is near 1, Vzz's sign and axis say little.", "The remaining notes are on the crystal's structure and ground state.", "In its magnetic order, a distortion strains the crystal by up to 1.7%, which is averaged out in the structure that is given."]}, "run_times": {"this_property": ["r²SCAN single point with electric field gradients, 2 runs (16 atoms, spin-polarised): 17 s (360 k-points) and 29 s (792 k-points) on 16 vCPUs (AMD EPYC).", "r²SCAN single point (16 atoms, 360 k-points, spin-polarised): 19 s on 16 vCPUs (AMD EPYC).", "Together these used 17 vCPU-minutes."]}}